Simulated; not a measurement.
{"formula": "Ca2N", "space_group": "R-3m", "property": "the elastic constants, and the bulk, shear and Young's moduli", "method": {"name": "small strains, starting from the crystal as relaxed in revPBE", "program": "our DFT code", "run_in": "revPBE", "as_run": ["Our DFT code strained the relaxed crystal, in revPBE."], "by_quantity": ["bulk modulus: revPBE, Hill's mean"], "in_general": "The cell is strained slightly along each independent direction, its atoms are relaxed, and the elastic constants are read from the stresses, in the ground state's own method and magnetic order. The moduli are Hill's means for a dense polycrystal at 0 K. They say how a perfect crystal gives at first, and nothing of when it yields or breaks. Our DFT code, VASP or ABINIT gives the forces and stresses, and our own scripts fit the constants to them. Outside our DFT code they also relax the atoms, and they correct VASP's stress for its cutoff."}, "notes": ["Our DFT code strained the relaxed crystal, in revPBE."], "caution": "Some of these results are doubtful; see the notes after them.", "values": {"bulk_modulus_in_GPa": 33, "shear_modulus_in_GPa": 14, "Young's_modulus_in_GPa": 38}, "structure": {"cell": {"a": 3.638, "c": 19.47}, "sites": [["Ca", "6c", 0, 0, 0.2687], ["N", "3a", 0, 0, 0]], "relaxed_in": "revPBE", "starting_structure": "a measured one from the Crystallography Open Database"}, "notes_on_the_results": {"notes": ["Elastic constants in GPa (atoms relaxed under strains of about 2%, x along a and y in the plane of a and b): C₁₁ = 96.1, C₁₂ = 26.7, C₁₃ = 4.7, C₃₃ = 51.0, C₄₄ = 3.1, C₁₄ = −1.4.", "A polycrystal, by Hill's mean: bulk modulus 32.6 GPa, shear modulus 14.4 GPa, Young's modulus 37.6 GPa, Poisson's ratio 0.31. The crystal is so anisotropic that the mean is only a rough guide, since Reuss's and Voigt's bounds put the shear modulus between 6.7 and 22.0 GPa."]}, "run_times": {"this_calculation": ["Our DFT code, revPBE relaxation in a fixed cell for the elastic constants, 4 runs (3 atoms, 20×20×20 k-mesh): from 25 s (5 steps) to 45 s (4 steps) on 16 vCPUs (AMD EPYC), summing to 2.3 min."]}}